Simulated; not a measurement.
{"formula": "C22H8F8", "space_group": "P-1", "property": "orbital make-up of the electronic states", "method": {"name": "r²SCAN+rVV10, with Löwdin's projections of the states", "program": "our DFT code", "known_error": "In our tests on 61 crystals, our DFT code and VASP agreed within 0.05 eV on a centre and 1 point on a share nine times in ten, but another choice of orbitals often changes a share by 10 to 60% of itself, and typically moves a centre by 0.1 eV, or by 0.3 for an early metal's d and 0.7 for a metal's p."}, "notes": ["Our DFT code projects the states on free atoms' orbitals, made orthogonal by Löwdin's method, and our own script averages over energy, so counts and shares are approximate.", "A shell's centre is the mean energy of the middle 80% of its filled states, over all its element's atoms, and its marks are the means around their 10% and 90% points. Its count includes its share of the bonds, so a formally empty shell has one too.", "What a shell has below the lowest energy that is counted, as in the 2s bands of N, O and F, is left out, so its count can be short.", "Energies are from the valence-band top, and states are counted down to −12 eV. A shell may have gaps between its marks, so its centre is a mean and needn't be a level. Weight in a distant band can pull a mark far out, and the centre too.", "The shares of the highest filled and the lowest empty state are means over any states that are degenerate with them. Those within 0.3 eV can differ, since a flatter band nearby can outweigh that state.", "The rest of the states lies in shells that aren't named, such as most elements' outer s, or in no orbital, as between the atoms.", "The remaining notes are on the crystal's structure and ground state.", "In a crystal of molecules, the gap in r²SCAN+rVV10 was typically 35 to 45% narrower than by G₀W₀ in our tests."], "values": {"filled_shells": {"C 2p": {"electrons_per_atom": 2.5, "centre_eV": -5.36, "lower_mark_eV": -9.9, "upper_mark_eV": -1.3}, "H 1s": {"electrons_per_atom": 0.7, "centre_eV": -6.07, "lower_mark_eV": -10.0, "upper_mark_eV": -3.0}, "F 2p": {"electrons_per_atom": 5.1, "centre_eV": -6.9, "lower_mark_eV": -9.9, "upper_mark_eV": -4.1}}, "shares_within_0.3_eV_of_the_valence_band_top_percent": {"C 2p": 98, "F 2p": 1, "the rest": 1}, "shares_within_0.3_eV_of_the_conduction_band_bottom_percent": {"C 2p": 91, "F 2p": 5, "the rest": 3}, "shares_of_the_highest_filled_state_percent": {"C 2p": 98, "F 2p": 1, "the rest": 1}, "shares_of_the_lowest_empty_state_percent": {"C 2p": 94, "F 2p": 1, "the rest": 4}}, "structure": {"cell": {"a": 6.261, "b": 7.009, "c": 9.538, "alpha": 75.57, "beta": 72.26, "gamma": 86.93}, "sites": [["C", "2i", 0.03, 0.365, 0.2498], ["C", "2i", 0.0318, 0.4403, 0.1023], ["C", "2i", 0.0675, 0.8798, 0.1781], ["C", "2i", 0.0941, 0.9537, 0.022], ["C", "2i", 0.1316, 0.1075, 0.714], ["C", "2i", 0.1643, 0.4886, 0.937], ["C", "2i", 0.1804, 0.6365, 0.6391], ["C", "2i", 0.2952, 0.9411, 0.907], ["C", "2i", 0.3153, 0.0182, 0.7566], ["C", "2i", 0.3719, 0.5681, 0.678], ["C", "2i", 0.3688, 0.4917, 0.8305], ["H", "2i", 0.177, 0.3075, 0.2821], ["H", "2i", 0.1927, 0.695, 0.5204], ["H", "2i", 0.5201, 0.4409, 0.8586], ["H", "2i", 0.5299, 0.5762, 0.5888], ["F", "2i", 0.1514, 0.1753, 0.5672], ["F", "2i", 0.238, 0.7967, 0.226], ["F", "2i", 0.4729, 0.8512, 0.9413], ["F", "2i", 0.4935, 0.9927, 0.3501]], "relaxed_in": "r²SCAN+rVV10", "starting_structure": "a measured one from the Crystallography Open Database"}, "ground_state": {"method": "r²SCAN+rVV10", "program": "our DFT code", "energy_above_hull_meV_per_atom": 388, "magnetic_order": "none"}, "notes_on_the_results": {"notes": ["The remaining notes are on the crystal's structure and ground state.", "Its volume ends 6% smaller than in the measured structure from which it began. The calculation leaves out thermal and zero-point expansion."]}, "run_times": {"this_property": ["Our DFT code, r²SCAN+rVV10 single point with density of states (38 atoms, 60 k-points, 560-point k-mesh for the density of states): 95 s on 16 vCPUs (AMD EPYC)."]}}